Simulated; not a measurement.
{"formula": "BaLaMn2Se5", "space_group": "P4/mmm", "property": "magnetic ground state among collinear orders", "method": {"name": "r²SCAN+rVV10", "program": "dft", "known_error": "On metals of V to Ni other than oxides and halides in our tests, it told rightly whether a magnet has a net moment or is an antiferromagnet in 82 of 96, made strong magnets' net moments 14% too large on average, and gave moments to 13 of 22 that have no magnetic order. Its competing phases and elements may have used any of our builds. Put on one zero, their energies agreed within 0.13 meV per atom in nine of ten, but about one magnetic run in fifty ended in another state."}, "notes": ["The moments are spins alone, and a site's is that within a sphere whose radius is about 0.4 of its atom's shortest bond.", "Plain r²SCAN's moments in the antiferromagnetic metals that we tested were about right where the measured ones are large, but 1 to 2 μB too high where those are about 2 μB or less. Plain r²SCAN also gives moments, small or large, to many metals that have no magnetic order.", "Without a U, r²SCAN+rVV10 can turn an insulating sulfide or selenide with moments into a metal, as r²SCAN did GaV₄S₈ in our tests, though most such metals had no gap in HSE06 either."], "caution": "Some of these results are doubtful; see the notes after them.", "structure": {"cell": {"a": 4.957, "c": 9.583}, "sites": [["Ba", "1a", 0, 0, 0], ["La", "1b", 0, 0, 0.5], ["Mn", "2h", 0.5, 0.5, 0.2562], ["Se", "1c", 0.5, 0.5, 0], ["Se", "4i", 0, 0.5, 0.3045]], "relaxed_in": "r²SCAN+rVV10", "starting_structure": "a calculated one from the Open Quantum Materials Database"}, "values": {"magnetic_order": "antiferromagnetic", "kind_of_order_is_decided_in_this_method": true, "net_moment_μB_per_formula_unit": 0.0, "site_moments_μB": {"Mn": [3.95, -3.95]}, "list_of_orders": [{"order": "spins opposed in none of the Mn–Mn pairs at 4.57 Å, all at 4.94 Å and none at 4.98 Å", "energy_meV_per_magnetic_atom": -38}, {"order": "the ground state's order (spins opposed in all of the Mn–Mn pairs at 4.57 Å, all at 4.94 Å and none at 4.98 Å)", "energy_meV_per_magnetic_atom": -34}, {"order": "parallel spins", "energy_meV_per_magnetic_atom": 0}, {"order": "spins opposed in all of the Mn–Mn pairs at 4.57 Å, none at 4.94 Å and none at 4.98 Å", "energy_meV_per_magnetic_atom": 0.1}, {"order": "spins opposed in none of the Mn–Mn pairs at 4.57 Å, all at 4.94 Å and all at 4.98 Å", "energy_meV_per_magnetic_atom": 141}]}, "ground_state": {"method": "r²SCAN+rVV10", "program": "dft", "energy_above_hull_meV_per_atom": 66}, "notes_on_the_results": {"notes": ["By their coarse meshes of k-points, the list's energies can be several meV off.", "Spins are opposed in all of the Mn–Mn pairs at 4.67 Å and in all at 4.91 Å. The spins form alternating (001) layers, 4.7 to 4.9 Å apart. The pairs that Se bridges at over 140° are Mn–Se–Mn at 4.91 Å (180°), all opposed; and Mn–Se–Mn at 4.96 Å (159°), all parallel.", "This is the lowest state found from 12 collinear starts. The list's distances and energies, per Mn, are from rougher runs with fewer k-points, on the structure relaxed from parallel spins. With the two compared states relaxed and with the full k-points, this state lies 49 meV per Mn below parallel spins. The order that is lowest in the list ends 8.4 meV per Mn above this one. The list leaves out further states, from +57 up.", "The Mn ions lie on a symmetry axis and, by a rough count from the net moment, may have their d level partly filled, and no run started from a Jahn–Teller distortion that alternates from ion to ion. So r²SCAN+rVV10 could have missed a gap that needs such a distortion, or an order of the orbitals or charges."]}}